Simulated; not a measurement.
{"formula": "SrAg2PbCl6", "space_group": "R-3", "property": "refractive index and optical absorption", "method": {"name": "r²SCAN+rVV10 by independent particles, moved to HSE06's gap, without excitons, local fields, phonons or spin–orbit coupling", "program": "dft", "known_error": "In our tests on 54 crystals with direct gaps over 1.2 eV, it missed the refractive index measured below the gap by 3% on average, while Abbe numbers were about a quarter too high, and absorption near the edge was often only half the measured."}, "notes": ["If p, d or f levels of Pb form a band edge, spin–orbit coupling mixes them, which can brighten a weak or forbidden transition, though not one that parity forbids.", "The onsets share the error of HSE06's gap. In our tests on ten halides of Tl or Pb, HSE06 without spin–orbit coupling missed the measured gap by 0.3 eV on average, either way.", "In our tests on five halides of Tl or Pb, HSE06's gap with the coupling was 0.4 to 1.0 eV narrower than the measured one.", "Coordinates of k are in the reciprocal axes of the conventional cell.", "The remaining notes are on the crystal's structure and ground state.", "r²SCAN+rVV10 puts Cu's and Ag's filled d levels too high, so such a compound's gap is typically 1 to 2 eV too narrow, and can close.", "With spin–orbit coupling a gap in r²SCAN+rVV10 is usually too narrow, so it needn't be nearer the real one than the gap without."], "caution": "Some of these results are doubtful; see the notes after them.", "values": {"refractive_index_at_long_wavelengths": 1.87, "electronic_permittivity": 3.48, "refractive_index_at_589_nm": 1.91, "refractive_index_at_589_nm_by_polarisation": {"across c": 1.9, "along c": 1.93}, "birefringence_at_long_wavelengths": 0.026, "birefringence_at_589_nm": 0.029, "abbe_number": 27, "onset_of_direct_absorption_at_1_per_μm_eV": 4.84, "onset_above_band_gap_eV": 0.33, "onset_of_direct_absorption_at_10_per_μm_eV": 4.9, "direct_absorption_at_589_nm_per_μm": 0, "efficiency_of_an_ideal_solar_cell_0.5_μm_thick_by_direct_absorption_percent": 0.0}, "structure": {"cell": {"a": 6.968, "c": 20.257}, "sites": [["Ag", "6c", 0, 0, 0.3234], ["Sr", "3a", 0, 0, 0], ["Pb", "3b", 0, 0, 0.5], ["Cl", "18f", 0.0064, 0.3499, 0.0774]], "relaxed_in": "r²SCAN+rVV10", "starting_structure": "a calculated one from the Alexandria database"}, "ground_state": {"method": "r²SCAN+rVV10", "program": "dft", "energy_above_hull_meV_per_atom": 73, "magnetic_order": "none"}, "notes_on_the_results": {"notes": ["Every transition is moved up by 0.92 eV, which makes the least direct gap 4.80 eV, as in HSE06. The band gap in HSE06 is 4.50 eV, and without phonons nothing is absorbed between the two.", "The transition across r²SCAN+rVV10's least direct gap, at a point near k = (0, 0, 1.2), is weak: its Kane energy 2|p|²/m is 0.07 eV, as a mean over polarisations (0.10 across c and 0.00 along c). That is summed over the 2 transitions within about 0.03 eV of the lowest. The first transition at that point whose mean Kane energy is 1 eV or more lies 0.71 eV higher. But absorption is strong just above that gap, so the transition across the least direct gap doesn't describe the edge.", "The polarisations' onsets lie close together: their spread, from where one reaches 1 per μm to where all do, is 0.06 eV.", "Up to 12 eV, the mean ε₂, smoothed by 0.1 eV, has peaks of 3.6 at 5.6 eV, 4.1 at 7.4 eV and 3.6 at 11.5 eV.", "Spin–orbit coupling, which is left out, narrows the least direct gap by 0.78 eV, and may move the onsets by as much.", "The remaining notes are on the crystal's structure and ground state.", "The crystal's relaxation began in space group P1 with 10 atoms in the primitive cell, and ended within 0.03 Å of the higher symmetry of space group R-3."]}, "run_times": {"this_property": ["HSE06 single point with band energies (10 atoms, 3×3×3 k-mesh, bands at 11 k-points): 49 s on 16 vCPUs (Intel Xeon).", "r²SCAN+rVV10 single point with independent-particle optics (10 atoms, 60 k-points, 108 bands, k·p interpolation between the k-points): 2.1 min on 4 vCPUs (Intel Xeon).", "r²SCAN+rVV10 single point with independent-particle optics (10 atoms, 60 k-points, 1 k-point for the optics, 30 empty bands): 88 s on 4 vCPUs (Intel Xeon).", "Together these used 27 vCPU-minutes."]}}